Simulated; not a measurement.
{"formula": "H2PoCl6", "space_group": "C2/c", "property": "relaxed structure and formation energy", "method": {"name": "r²SCAN+rVV10", "program": "our DFT code", "known_error": "On molecular and organic crystals with hydrogen in our tests, none with a Hubbard U, it put 14 formation energies 0.1 eV per atom below their measured enthalpies, and made volumes 5% too small, on average."}, "notes": ["The values with spin–orbit coupling rest on a further run, with no atom moved. All the others leave it out. In our tests on six compounds, our DFT code and VASP differed by 0.01 eV per atom on average in the coupling's effect on the formation energy.", "The hull is built from a list of measured and predicted phases of these elements, in the same method. Most of those were relaxed by a learned potential and then loosely by DFT, which in a few left the potential's cell as it was.", "Without spin–orbit coupling, which lowers free atoms of Tl, Pb, Bi and Po, the cohesive energy is too high.", "The density takes Po's mass number as 209.", "The formation energy leaves out zero-point energy, which matters with so much hydrogen.", "A label such as Cl1 counts that element's sites, in the structure's order.", "Our list of phases has no other structure of this formula, so none was compared.", "Nearly all the compounds of Po from which the hull is built are copies of like elements' compounds, so a missing competing phase is likelier than usual.", "Polonium has no stable isotope, so this crystal is radioactive.", "Without spin–orbit coupling, the gap in r²SCAN+rVV10 of a compound of Pb, Bi or Po can be far wider than the real one, as it is in PbTe and Bi₂Te₃.", "With spin–orbit coupling a gap in r²SCAN+rVV10 is usually too narrow, so it needn't be nearer the real one than the gap without."], "structure": {"cell": {"a": 12.368, "b": 11.295, "c": 6.397, "beta": 98.67}, "sites": [["H", "8f", 0.1256, 0.0228, 0.469], ["Po", "4e", 0, 0.3861, 0.25], ["Cl", "8f", 0.1232, 0.4186, 0.6196], ["Cl", "8f", 0.1246, 0.2433, 0.1254], ["Cl", "8f", 0.1277, 0.0878, 0.6361]], "relaxed_in": "r²SCAN+rVV10", "before_relaxation": {"source": "a guess, made by putting other elements into another crystal's structure, with its cell estimated from like compounds, by learned potentials and a fit to DFT's volumes", "space_group": "C2/c", "cell": {"a": 13.258, "b": 11.68, "c": 6.404, "beta": 95.86}, "sites": [["H", "8f", 0.1478, 0.0206, 0.4941], ["Po", "4e", 0, 0.387, 0.25], ["Cl", "8f", 0.1151, 0.419, 0.6086], ["Cl", "8f", 0.1175, 0.2486, 0.122], ["Cl", "8f", 0.1413, 0.0854, 0.6566]]}}, "values": {"formation_energy_eV_per_atom": -0.782, "energy_above_hull_meV_per_atom": 7, "cohesive_energy_eV_per_atom": 2.45, "band_gap_eV": 3.59, "gap_is_direct": false, "least_direct_gap_eV": 3.62, "density_g_per_cm3": 3.19, "volume_Å3_per_atom": 24.54, "magnetic_order": "none", "formation_energy_with_spin_orbit_eV_per_atom": -0.724, "band_gap_with_spin_orbit_eV": 2.48, "least_direct_gap_with_spin_orbit_eV": 2.48, "dimensions_of_bonding": 1, "is_polar": false, "nearest_neighbours_Å": {"H–Cl": 1.29, "Po–Cl": 2.45}, "neighbours": {"H": "1 Cl at 1.29 Å, facing 1 Cl at 2.47 Å (Cl–H···Cl 175°)", "Po": "6 Cl (2 at 2.45, 2 at 2.64 and 2 at 2.88 Å) [PoCl₆ octahedron, uneven bonds, angles 80 to 97°]", "Cl1": "2 Po at 2.64 and 2.88 Å (96° apart)", "Cl2": "1 Po at 2.45 Å", "Cl3": "1 H at 1.29 Å"}, "lowest_mixture_of_other_formulas": [{"formula": "PoCl4", "space_group": "Pnnm", "share_of_atoms": 0.556, "formation_energy_eV_per_atom": -0.916, "structure_is_by_analogy": true}, {"formula": "HCl", "space_group": "Cmc2_1", "share_of_atoms": 0.444, "formation_energy_eV_per_atom": -0.632, "structure_is_from": "the Materials Project"}], "energy_above_that_mixture_meV_per_atom": 7}, "notes_on_the_results": {"notes": ["DFT reaches this structure both by itself and after a learned potential has taken the relaxation's first steps. No distortion of lower symmetry was looked for, except any that an order of spins or orbitals brings, so the crystal may be unstable against one.", "Through its 6 Cl, Po shares edges with 2 Po.", "The strongest bonds, judged by their lengths, form chains and separate HCl groups, and the shortest contact between those is H–Cl at 2.47 Å. That joins two of one kind of part, and not parts of different kinds. Between atoms other than H it is Cl–Cl at 3.59 Å.", "The formation energy is relative to H₂ molecules, simple cubic Po and Cl₂ molecules.", "No moments survive from a start with parallel spins.", "The band gap is indirect, from a point near k = (0, 0.75, 0) to Γ. The least direct gap lies at Γ. Here k is in the reciprocal axes of the conventional cell."]}, "run_times": {"relaxation_and_ground_state": ["The learned potential PET-MAD, first guess at the structure, which DFT may not use (18 atoms): 26 s on 4 vCPUs (Intel Xeon).", "Our DFT code, r²SCAN+rVV10 single point, 2 runs (18 atoms, 24 k-points, spin-polarised): 13 to 24 s each on 16 vCPUs.", "Our DFT code, r²SCAN+rVV10 single point (18 atoms, 18 k-points): 28 s on 4 vCPUs (Intel Xeon).", "Our DFT code, r²SCAN+rVV10 relaxation, 4 runs (18 atoms): from 27 s (90 k-points, 2 steps) to 3.3 min (24 k-points, 25 steps) on 16 vCPUs, summing to 5.5 min.", "Our DFT code, r²SCAN+rVV10 single point with band energies, 3 runs (18 atoms, 24 k-points): from 11 s (bands at 10 k-points) to 27 s (bands at 81 k-points) on 16 vCPUs (Intel Xeon), summing to 50 s.", "Our DFT code, r²SCAN+rVV10+SOC single point with band energies, 2 runs (18 atoms, 18 k-points): 29 s (bands at 12 k-points) and 12 min (with a search for the band edges over many further k-points) on 16 vCPUs.", "Together these used 5.3 vCPU-hours."]}}